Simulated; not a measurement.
{"formula": "Cs2BaCdBi2", "space_group": "Pmc2_1", "property": "Bader charges", "method": {"name": "r²SCAN+rVV10, with Bader's analysis of the density", "program": "our DFT code", "known_error": "In our tests on over 100 crystals, our DFT code's and VASP's mean charges of an element differed by 0.01 e in the median, and by about 0.3 e at most, in perchlorates, where our DFT code's match a calculation with all the electrons."}, "notes": ["Sites are numbered by element in the order of the structure's list, and are given only where an element's atoms differ by 0.05 e or more.", "A Bader charge is not an oxidation state: in a salt it's usually smaller, and in an alloy it also counts how the atoms share the space.", "Our own script averages the atoms' charges, and gives any maximum of the density on a bond between two like atoms of a non-metal or metalloid to those atoms.", "The values leave out spin–orbit coupling.", "The remaining notes are on the crystal's structure and ground state.", "Without spin–orbit coupling, the gap in r²SCAN+rVV10 of a compound of Pb, Bi or Po can be far wider than the real one, as it is in PbTe and Bi₂Te₃.", "With spin–orbit coupling a gap in r²SCAN+rVV10 is usually too narrow, so it needn't be nearer the real one than the gap without."], "structure": {"cell": {"a": 5.285, "b": 10.712, "c": 8.649}, "sites": [["Cs", "2a", 0, 0.159, 0], ["Cs", "2b", 0.5, 0.0743, 0.3127], ["Ba", "2a", 0, 0.4612, 0.3237], ["Cd", "2b", 0.5, 0.3332, 0.6729], ["Bi", "2a", 0, 0.2033, 0.5813], ["Bi", "2b", 0.5, 0.3965, 0.0387]], "relaxed_in": "r²SCAN+rVV10", "starting_structure": "a calculated one from the Open Quantum Materials Database"}, "values": {"mean_charges_e": {"Cs": 0.63, "Ba": 1.27, "Cd": 0.07, "Bi": -1.3}, "charges_of_unlike_sites_e": {"Cs1": 0.61, "Cs2": 0.66, "Bi1": -1.27, "Bi2": -1.34}, "mean_basin_volumes_Å3": {"Cs": 39.4, "Ba": 30.7, "Cd": 29.7, "Bi": 52.7}}, "ground_state": {"method": "r²SCAN+rVV10", "program": "our DFT code", "energy_above_hull_meV_per_atom": 0, "magnetic_order": "none"}, "run_times": {"this_property": ["Our DFT code, r²SCAN+rVV10 single point with Bader charges (12 atoms, 90 k-points): 66 s on 4 vCPUs (Intel Xeon)."]}}